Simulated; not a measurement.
{"formula": "HfS2", "space_group": "Fd-3m", "property": "large polarons", "method": {"name": "r²SCAN, by Fröhlich's model and Feynman's solution of it, from the band masses, the Born charges and the vibrations at Γ", "program": "dft", "known_error": "In our tests on six simple semiconductors and halides, the electrons' coupling lay within 20% of the value that follows from measurements in five (listed by Devreese, arXiv:cond-mat/0004497) and was half of it in CuCl (whose measured phonon we took from memory), and holes, edges of d or f bands and compounds of Pb, Bi or Po weren't tested."}, "notes": ["Spin–orbit coupling is left out. Where an edge is made of the levels of Hf, other than s levels, it can change that carrier's mass severalfold, and the other values change with the mass.", "Masses are in electron masses, at the polar phonons' energy from each band edge, and α is the Fröhlich coupling. The model leaves out short-range forces, which can trap a carrier whatever its α."], "caution": "Some of these results are doubtful; see the notes after them.", "values": {"electron_frohlich_coupling": 1.27, "electron_polaron_binding_meV": 43, "electron_polaron_mass_m_e": 0.44, "hole_frohlich_coupling": 1.93, "hole_polaron_binding_meV": 67, "hole_polaron_mass_m_e": 1.3, "mean_longitudinal_polar_phonon_meV": 34}, "structure": {"origin_choice": 2, "cell": {"a": 10.359}, "sites": [["Hf", "16c", 0, 0, 0], ["S", "32e", 0.246, 0.246, 0.246]], "relaxed_in": "r²SCAN", "starting_structure": "a calculated one from the Alexandria database"}, "ground_state": {"method": "r²SCAN", "program": "dft", "energy_above_hull_meV_per_atom": 9, "magnetic_order": "none"}, "notes_on_the_results": {"notes": ["ε∞ is 7.38 and ε₀ is 34.4, and 1/ε∞ − 1/ε₀, as a mean over directions, is 0.106. The longitudinal polar modes that screen most lie between 17 and 39 meV.", "Electrons, at Γ: the conductivity mass is 0.35, and α uses ⟨√m⟩² = 0.35, over 2 bands. Summed over the polar modes, α is 1.27, and with a mean phonon of 34 meV the length √(ħ/2mω) is 18.1 Å. The polaron is bound by 43.4 meV, and its mass is 0.44.", "Holes, at Γ: the conductivity mass is 0.90, and α uses ⟨√m⟩² = 0.81, over 3 bands. Summed over the polar modes, α is 1.93, and with a mean phonon of 34 meV the length √(ħ/2mω) is 11.9 Å. The polaron is bound by 66.7 meV, and its mass is 1.3. The bands' mixing, which is left out, would make the polaron heavier. By direction and band, the masses run from about 0.24 to 2.0 or more, so one mass stands for them only roughly.", "With so narrow a calculated gap, ε∞ and a light band's mass can be far off, and the polarons' values with them.", "The remaining notes are on the crystal's structure and ground state.", "The crystal lies 9 meV per atom above another structure of this formula, one from the Materials Project in space group P-3m1.", "At its size, the gap in r²SCAN is typically 20 to 40% too narrow, by our tests, and can be under half the real one."]}, "run_times": {"this_property": ["r²SCAN DFPT Γ-point phonons, permittivity and Born charges with their ground state (12 atoms, 5×5×5 k-mesh, further k-points of its own for the field's response): 56 s on 16 vCPUs (AMD EPYC).", "r²SCAN single point with band energies (12 atoms, 5×5×5 k-mesh, bands at 49 k-points): 14 s on 4 vCPUs (AMD EPYC).", "Together these used 16 vCPU-minutes."]}}